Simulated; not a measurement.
{"formula": "CoCrO4·H2O", "space_group": "C2/c", "property": "band gap", "method": {"name": "HSE06, without phonons or spin–orbit coupling", "program": "dft", "known_error": "In our tests on 44 magnetic insulators of 3d metals, HSE06 missed the measured gap, mostly an edge of absorption, by 0.7 eV on average, and was usually too wide."}, "notes": ["Excitations within a partly filled d shell can absorb light far below this gap.", "Coordinates of k are in the reciprocal axes of the conventional cell.", "The remaining notes are on the crystal's structure and ground state.", "r²SCAN+U can choose the wrong magnetic order, or give one to a crystal that really has none."], "values": {"band_gap_eV": 2.78, "gap_type": "indirect", "valence_top_at": "Γ", "conduction_bottom_at": "zone-boundary point k = (0, 1, 0)", "least_direct_gap_eV": 2.97, "least_direct_gap_at": "zone-boundary point k = (0.5, 0.5, 0)", "sizes_of_the_largest_moments_within_atomic_spheres_μB": {"Co": 2.58}}, "structure": {"cell": {"a": 7.005, "b": 8.125, "c": 7.745, "beta": 117.97}, "sites": [["Co", "4a", 0, 0, 0], ["Cr", "4e", 0, 0.332, 0.25], ["O", "4e", 0, 0.869, 0.25], ["O", "8f", 0.1107, 0.2149, 0.1462], ["O", "8f", 0.1895, 0.4461, 0.4152], ["H", "8f", 0.1279, 0.2033, 0.7996]], "relaxed_in": "r²SCAN+U (U = 2.3 eV on Co and 1 eV on Cr)", "starting_structure": "a calculated one from the Open Quantum Materials Database"}, "ground_state": {"method": "r²SCAN+U", "program": "dft", "energy_above_hull_meV_per_atom": 0, "band_gap_eV": 1.93, "magnetic_order": "antiferromagnetic"}, "run_times": {"this_property": ["HSE06 single point with band energies (18 atoms, 45 k-points, bands at 5 k-points, spin-polarised): 84 s on 16 vCPUs (Intel Xeon)."]}}